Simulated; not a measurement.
{"formula": "Zr2Co", "space_group": "I4/mcm", "property": "relaxed structure and ground state", "method": {"name": "RPBE", "program": "dft", "in_general": "The crystal is relaxed with density functional theory in a plane-wave PAW code, using RPBE, a GGA functional, with spin. DFT starts from a learned potential's guess (PET-MAD or PET-OMat) where that lies near the starting structure, and from the starting structure too where the guess goes far. A few collinear magnetic orders are tried wherever a moment survives, and the relaxation keeps the starting symmetry unless such an order lowers it. All this is at 0 K, for perfectly ordered crystals, without zero-point energy, spin–orbit coupling, a Hubbard U or long-range dispersion forces."}, "structure": {"cell": {"a": 6.373, "c": 5.59}, "sites": [["Zr", "8h", 0.1736, 0.6736, 0], ["Co", "4a", 0, 0, 0.25]], "relaxed_in": "RPBE", "starting_structure": "a measured one from the Crystallography Open Database", "before_relaxation": {"space_group": "I4/mcm", "cell": {"a": 6.364, "c": 5.518}, "sites": [["Zr", "8h", 0.1704, 0.6704, 0], ["Co", "4a", 0, 0, 0.25]]}}, "values": {"volume_Å3_per_atom": 18.92, "density_g_per_cm3": 7.06, "formation_energy_eV_per_atom": -0.249, "band_gap_eV": 0.0, "magnetic_order": "none"}, "measured": ["Measured at an unlisted temperature: a = 6.364 Å and c = 5.518 Å (Havinga et al., Journal of the Less-Common Metals 27, 169, 1972; COD 1524514). The relaxed volume is 1.6% larger. In the measured cell, the relaxed fractional coordinates put every atom within 0.03 Å of its measured place."], "notes_on_the_results": {"notes": ["Relaxed Zr₂Co: space group I4/mcm, 6 atoms in the primitive cell, 18.92 Å³ per atom, 7.06 g/cm³", "Neighbours: Zr has 4 Co at 2.74 Å and 11 Zr at 3.12 to 3.56 Å. Co has 8 Zr at 2.74 Å and 2 Co at 2.79 Å.", "Formation energy: −0.249 eV per atom, from hcp Zr (space group P6_3/mmc) and ferromagnetic hcp Co (space group P6_3/mmc).", "Magnetism: no moments. No lower state came from starting with parallel or opposed spins.", "Band gap (RPBE): none, so it is a metal. The density of states at the Fermi level, averaged over about 0.1 eV, is 1.31 per eV per atom."]}, "run_times": {"this_calculation": ["RPBE single point, 12 runs: from 3 s (6 atoms, 360 k-points, light settings) to 12 s (12 atoms, 144 k-points, spin-polarised, light settings) on 4 vCPUs, summing to 85 s.", "RPBE single point (12 atoms, 180 k-points, spin-polarised, light settings): 16 s on 16 vCPUs (AMD EPYC).", "RPBE relaxation (6 atoms, 7×7×7 k-mesh, 6 steps): 6 s on 4 vCPUs (AMD EPYC).", "RPBE single point with band energies (6 atoms, 360 k-points, bands at 197 k-points): 20 s on 4 vCPUs (Intel Xeon).", "Together these used 12 vCPU-minutes."]}}